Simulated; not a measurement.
{"formula": "CaBi2O4", "space_group": "R-3m", "property": "orbital make-up of the electronic states", "method": {"name": "r²SCAN+rVV10, with Löwdin's projections of the states", "program": "our DFT code", "known_error": "In our tests on 61 crystals, our DFT code and VASP agreed within 0.05 eV on a centre and 1 point on a share nine times in ten, but another choice of orbitals often changes a share by 10 to 60% of itself, and typically moves a centre by 0.1 eV, or by 0.3 for an early metal's d and 0.7 for a metal's p."}, "notes": ["Our DFT code projects the states on free atoms' orbitals, made orthogonal by Löwdin's method, and our own script averages over energy, so counts and shares are approximate.", "A shell's centre is the mean energy of the middle 80% of its filled states, over all its element's atoms, and its marks are the means around their 10% and 90% points. Its count includes its share of the bonds, so a formally empty shell has one too.", "What a shell has below the lowest energy that is counted, as in the 2s bands of N, O and F, is left out, so its count can be short.", "Energies are from the valence-band top, and states are counted down to −12 eV, or −17 for Bi 6s. A shell may have gaps between its marks, so its centre is a mean and needn't be a level. Weight in a distant band can pull a mark far out, and the centre too.", "The shares of the highest filled and the lowest empty state are means over any states that are degenerate with them. Those within 0.3 eV can differ, since a flatter band nearby can outweigh that state.", "The rest of the states lies in shells that aren't named, such as most elements' outer s, or in no orbital, as between the atoms. Most metals' empty p shells aren't projected on, so their neighbours' counts and shares take in part of that weight.", "The empty d shell of Ca is projected on for the shares, and not for the counts.", "The d shell of Ca is wide enough to take in part of the neighbours' states, so its weight in the filled states can be too high.", "These states are calculated without spin–orbit coupling, which would split Bi 6p.", "The remaining notes are on the crystal's structure and ground state.", "Without spin–orbit coupling, a wide gap in r²SCAN+rVV10 of an oxide of Bi is typically within about 10% of the measured edge of absorption."], "structure": {"cell": {"a": 3.912, "c": 28.759}, "sites": [["Ca", "3a", 0, 0, 0], ["Bi", "6c", 0, 0, 0.2301], ["O", "6c", 0, 0, 0.0994], ["O", "6c", 0, 0, 0.2997]], "relaxed_in": "r²SCAN+rVV10", "starting_structure": "a calculated one from the Alexandria database"}, "values": {"filled_shells": {"Bi 6s": {"electrons_per_atom": 1.7, "centre_eV": -8.2, "lower_mark_eV": -10.1, "upper_mark_eV": -0.8}, "Bi 6p": {"electrons_per_atom": 1.6, "centre_eV": -3.12, "lower_mark_eV": -5.1, "upper_mark_eV": -0.8}, "O 2p": {"electrons_per_atom": 5.1, "centre_eV": -1.98, "lower_mark_eV": -4.8, "upper_mark_eV": -0.4}}, "shares_within_0.3_eV_of_the_valence_band_top_percent": {"O 2p": 78, "Bi 6s": 11, "Bi 6p": 8, "Ca 3d": 1, "the rest": 2}, "shares_within_0.3_eV_of_the_conduction_band_bottom_percent": {"Bi 6p": 56, "O 2p": 25, "Bi 6s": 1, "Ca 3d": 1, "the rest": 17}, "shares_of_the_highest_filled_state_percent": {"O 2p": 73, "Bi 6s": 15, "Bi 6p": 10, "the rest": 2}, "shares_of_the_lowest_empty_state_percent": {"Bi 6p": 56, "O 2p": 26, "the rest": 18}}, "ground_state": {"method": "r²SCAN+rVV10", "program": "our DFT code", "energy_above_hull_meV_per_atom": 99, "magnetic_order": "none"}, "notes_on_the_results": {"notes": ["The remaining notes are on the crystal's structure and ground state.", "The crystal lies 99 meV per atom above another structure of this formula, one from the Materials Project in space group C2/c."]}, "run_times": {"this_property": ["Our DFT code, r²SCAN+rVV10 single point with density of states, 2 runs (7 atoms, 8×8×8 k-mesh, 17×17×17 k-mesh for the density of states): 17 s each on 16 vCPUs (AMD EPYC).", "Of these, the runs added for the analysis of the shells (methods run: r²SCAN+rVV10) used 4.5 vCPU-minutes.", "Of these, the runs added for the analysis of the band edges (methods run: r²SCAN+rVV10) used 4.5 vCPU-minutes.", "A calculation may also rest on runs that weren't added for it."]}}